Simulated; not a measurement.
{"material": "amorphous Si₇₀Al₃₀ oxynitride with 35% N", "nominal_atomic_percent": {"Al": 11.65, "N": 21.4, "O": 39.75, "Si": 27.19}, "how_its_cells_were_made": "The learned potential PET-MAD-S 1.6 cooled 6 melts of about 103 atoms (starting temperature 3600 to 4200 K) at 80 to 93 K/ps, with its pressure corrected to DFT's, to 45% of their starting temperature, and then to 300 K in a few ps. VASP, in r²SCAN+rVV10 without spin, then relaxed each glass's atoms and volume at 0 K. Springs kept the hot anions from pairing. So fast a quench leaves more disorder than a real glass has, and the composition may really crystallise or unmix.", "cell": "Number 1 of 6. One cell's values scatter about the glass's.", "atoms_in_the_cell": {"Al": 12, "N": 22, "O": 41, "Si": 28}, "structure": {"method": "A learned potential's quench, last relaxed in r²SCAN+rVV10 by our DFT code.", "cubic_cell_side_angstrom": 10.605, "positions_angstrom": {"Al": [[8.57, 9.33, 6.05], [0.34, 5.87, 2.32], [3.56, 6.24, 6.53], [1.89, 4.19, 7.67], [5.84, 1.89, 8.1], [7.32, 6.78, 1.87], [5.45, 5.27, 3.82], [0.84, 5.08, 4.97], [2.68, 4.04, 2.42], [8.36, 7.43, 9.67], [1.95, 8.4, 1.13], [4.51, 3.57, 5.87]], "N": [[9.7, 7.81, 5.79], [9.54, 10.13, 1.44], [2.38, 2.2, 2.63], [7.3, 0.76, 8.16], [5.3, 2.41, 0.82], [2.05, 5.69, 3.01], [6.05, 4.13, 5.12], [4.28, 1.21, 8.99], [0.9, 9.13, 10.32], [8.21, 4.71, 7.14], [8.4, 2.41, 0.99], [1.85, 6.66, 5.62], [9.74, 10.58, 6.82], [3.11, 4.41, 0.56], [0.48, 4.38, 6.6], [6.27, 0.3, 0.05], [8.95, 3.27, 5.25], [7.29, 0.87, 2.51], [0.88, 1.61, 5.21], [1.27, 9.4, 5.37], [3.27, 0.51, 4.62], [3.41, 8.26, 3.9]], "O": [[9.94, 6.97, 9.17], [4.74, 7.32, 7.06], [7.75, 5.07, 1.88], [1.75, 6.92, 10.59], [8.41, 4.46, 9.91], [5.72, 6.83, 2.9], [9.74, 0.56, 9.48], [8.74, 7.46, 0.83], [1.19, 8.05, 7.78], [8.11, 9.08, 9.38], [5.77, 4.96, 0.22], [7.78, 5.94, 4.74], [6.34, 7.47, 0.51], [4.08, 5.91, 4.78], [4.59, 4.3, 2.59], [9.53, 2.48, 7.89], [1.93, 0.35, 7.44], [9.91, 1.58, 3.18], [3.46, 0.36, 0.81], [5.72, 9.38, 2.98], [10.22, 4.71, 1.26], [6.93, 6.26, 8.99], [8.08, 9.85, 4.44], [2.02, 2.7, 8.52], [3.71, 8.16, 1.39], [4.72, 1.91, 6.58], [7.06, 8.64, 6.62], [4.16, 6.52, 9.64], [10.21, 5.99, 3.96], [4.65, 9.83, 6.48], [5.62, 9.13, 8.76], [1.9, 10.04, 2.57], [8.55, 7.74, 3.1], [0.96, 1.04, 0.62], [6.21, 3.56, 8.47], [3.14, 3.26, 4.82], [1.97, 5.5, 8.75], [5.99, 0.73, 4.76], [3.58, 4.55, 7.02], [0.39, 7.75, 2.09], [0.62, 3.73, 3.84]], "Si": [[5.67, 6.41, 10.13], [2.17, 0.87, 1.67], [7.64, 4.44, 5.51], [10.57, 10.48, 0.04], [9.59, 3.7, 6.84], [2.35, 1.95, 4.32], [8.73, 4.14, 0.9], [6.79, 10.42, 3.69], [4.7, 1.0, 0.0], [8.91, 1.08, 2.07], [2.78, 1.37, 8.31], [4.68, 8.2, 2.68], [2.8, 5.7, 10.1], [5.57, 8.68, 7.2], [0.72, 0.22, 6.23], [2.77, 6.7, 4.14], [4.72, 4.0, 0.96], [6.86, 10.08, 9.27], [9.04, 6.94, 4.53], [9.03, 0.94, 8.06], [10.25, 2.56, 4.4], [4.65, 0.54, 5.59], [9.51, 8.47, 1.86], [2.46, 9.67, 4.17], [7.43, 4.62, 8.63], [0.73, 7.73, 9.33], [6.81, 1.63, 1.06], [0.77, 7.94, 6.18]]}}, "density": {"method": "The volume that VASP's r²SCAN+rVV10 gave after the learned potential's quench.", "known_error": "It was 4% from the measured density (root mean square) in 45 oxide glasses and dense films.", "g_per_cm3": 2.89}, "thermal_conductivity": {"method": "Calculated by the harmonic theory of Allen and Feldman, in r²SCAN+rVV10 without spin, by our plane-wave PAW DFT code. That relaxed the cell's atoms again at its volume, to 0.003 eV/Å, and found its force constants by perturbation theory, at 500 eV and Γ. They were interpolated to 4×4×4 wavevectors, with the long-ranged forces of the Born charges. A mode's diffusivity sums its couplings to the others by the heat flux, and we gave that sum's delta function a Gaussian's standard deviation of 1.6 meV, which is four spacings of the lower half of the modes. The modes have Bose–Einstein statistics, and the structure is frozen at every temperature. Anharmonicity, the long free paths of sound waves, any electrons' heat and a film's interfaces are left out.", "known_error": "It usually reads low, and it failed its check on films. For about 55 bulk oxide glasses at room temperature, it gave a median 0.8 of the measured value, and 0.65 to 1.1 for eight in ten. About a quarter of those were measured as diffusivities, which we multiplied by our own heat capacities. For 19 oxide and nitride films the median was 0.8 too, but that range was 0.5 to 1.6, and it predicted the changes between one laboratory's films no better than assuming none. In–Zn and In–Ga–Zn oxides read 0.45 to 0.75, and no oxide of Hf or Zr could be checked. Other temperatures are nearly unchecked, and the cold values can be much lower still, as Si₃N₄'s was at 100 K.", "at_300_k_w_per_m_k": 1.24, "along_x_y_and_z_at_300_k_w_per_m_k": [1.34, 1.22, 1.17], "by_temperature_w_per_m_k": {"100 K": 0.501, "150 K": 0.777, "200 K": 0.982, "250 K": 1.13, "300 K": 1.24, "400 K": 1.4, "500 K": 1.49, "600 K": 1.55}}, "dielectric_response": {"method": "Perturbation theory in r²SCAN+rVV10 by our DFT code, on a shifted 2×2×2 mesh, with the ions' part from the harmonic modes at Γ. One soft mode can dominate that part in a cell.", "known_error": "These weren't themselves checked against measurements. In 356 oxide cells both constants were a median 2% above those of a method in VASP, whose static constant erred by about 25% against measured oxides. That one was 1.6 to 1.8 times too high for five of nine films with much La or Zr, and only 0.4 to 0.6 of the four highest measured constants, those of Nb₂O₅, SrTa₂O₆, LaLuO₃ and a bismuth borate.", "electronic_dielectric_constant": 3.05, "static_dielectric_constant": 7.48, "mean_born_charges_e": {"Al": 2.85, "N": -2.19, "O": -1.87, "Si": 3.23}}, "run_times": ["r²SCAN+rVV10 relaxation, perturbation theory with a field and Allen–Feldman sums in our DFT code (103 atoms): 396 s on 16 vCPUs (AMD EPYC)."]}